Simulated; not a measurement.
{"formula": "HfZrMnIr", "space_group": "F-43m", "property": "Mössbauer parameters", "of": {"nucleus": "193Ir"}, "method": {"name": "r²SCAN", "program": "dft", "known_error": "In our tests its isomer shifts missed 7 measured ones by 0.12 mm/s on average, of a range of 2.5, but none was in an alloy."}, "notes": ["The parameters are for atoms at rest. They are calculated with harder PAW data than usual. Velocities are for the γ ray of 73 keV.", "The isomer shift is against Ir metal, from the density at the nucleus by a straight line that is fitted to the measured shifts of 7 sites. So few sites make the known error itself unsure, and five of them are complex ions, which we calculated in salts of our own choice.", "The values leave out spin–orbit coupling."], "structure": {"cell": {"a": 6.443}, "sites": [["Hf", "4a", 0, 0, 0], ["Zr", "4b", 0.5, 0.5, 0.5], ["Mn", "4c", 0.25, 0.25, 0.25], ["Ir", "4d", 0.75, 0.75, 0.75]], "relaxed_in": "r²SCAN", "starting_structure": "a calculated one from the Alexandria database"}, "values": {"sites": {"Ir": {"isomer_shift_mm_per_s": 1.8, "quadrupole_splitting_mm_per_s": 0}}}, "ground_state": {"method": "r²SCAN", "program": "dft", "energy_above_hull_meV_per_atom": 94, "magnetic_order": "none"}, "notes_on_the_results": {"notes": ["By Löwdin's projections, Ir's d orbitals hold 7.90 electrons. These counts move charge from anions to cations, so they compare only between sites with like neighbours, and to about 0.03 electron."]}, "run_times": {"this_property": ["r²SCAN single point with electric field gradients, 2 runs (4 atoms, 800 eV cutoff): 55 s (18×18×18 k-mesh) and 1.8 min (25×25×25 k-mesh) on 4 vCPUs (AMD EPYC).", "r²SCAN single point (4 atoms, 15×15×15 k-mesh): 17 s on 4 vCPUs (AMD EPYC).", "Together these used 12 vCPU-minutes."]}}